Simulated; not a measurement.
{"material": "amorphous SiO₂/largely crystalline HfO₂ with an oxide layer of La", "family": "dipole layers between amorphous silica and largely crystalline hafnia", "design": {"dopant": "La", "codopant": null, "share": 50}, "added_cations_1e14_per_cm2": {"La": 7.26}, "method": "Learned potentials made this structure. NEP89 quenched the two films, and PET-MAD relaxed them, and then, with every mass set to 25 u, melted the middle of the stack at 5000 K, held it at 3200 K for 4.5 ps, cooled it to 1400 K in 9 ps and then to 100 K, and relaxed it. r²SCAN at 500 eV (PAW, Γ point, dipole correction) then relaxed it for up to 12 steps, towards 0.12 eV/Å. Atoms tagged 0 stayed where the potentials put them, and those tagged 2 moved as one body. The undoped stacks' and crystalline oxides' values were calculated beforehand in the DFT code, with the same PAW files. A threshold shift is the vacuum step of a blank, which is the same stack with a layer of HfO₂, less this stack's.", "check_against_measurements": "This method missed its check: for six elements, differences between mean shifts were 0.32 V off, where 0.25 was allowed and predicting no change gives 0.44. That supports a large change's direction, and not its size. The other quantities are unchecked.", "limits": "There is no silicon channel, gate metal or fixed charge, and the layer was put at the interface by hand. The potentials have no explicit long-range electrostatics. PET-MAD's energies favour large dipoles more than r²SCAN's do, so it probably exaggerates differences between layers. The slab's free faces can set its gap. The melt's height is fixed by an assumed volume for each oxide, which the added thickness mostly repeats.", "note": "This is one small glass. Its step scatters from glass to glass by 0.6 to 1.2 V, depending on the layer, so only the mean of many is a prediction. A state's shares are as the DFT code divides it among the atoms, and another division would give other shares.", "zero_of_the_shifts": "The blank only adds HfO₂ to HfO₂, which should shift nothing, yet its vacuum step lies 0.26 ± 0.05 V from that of the stack with no layer, for an unknown cause. So the zero of these shifts is unsure by about that much, and those from the blank were mostly more negative than the measured ones.", "threshold_shift_of_all_cells_V": {"mean": -0.573, "standard_error": 0.06, "cells": 127, "mean_from_the_stack_with_no_layer": -0.309}, "r2SCAN": {"vacuum_step_hafnia_less_silica_eV": -0.694, "slab_gap_eV": 4.173, "highest_filled_state_shares": {"O": 0.96, "Si": 0.03, "Hf": 0.0, "La": 0.01}, "lowest_empty_state_shares": {"O": 0.39, "Si": 0.0, "Hf": 0.59, "La": 0.01}, "threshold_shift_V": -0.831, "largest_force_left_eV_per_angstrom": 0.119, "dopants": {"La": {"effective_coordination_number": 5.33, "oxygen_bond_angstrom": 2.448, "share_of_its_oxygens_on_Si": 0.61, "share_of_its_oxygens_on_Hf": 0.52}}, "Si_O_Si_bridges": 39, "oxygens_on_one_Si": 18, "O_O_bonds": 0}, "structure_from_the_learned_potentials": {"cell_angstrom": [10.5, 10.5, 30.0], "elements": "O Si Si O O O Si O O O O Si O Si Si O Si Si O O O Si Si O O O O O O O O O Si O O O Si Si O O O Si O O O O Si O Si O Si O O O O Si O O Si Si O O Si Si O O Si O Si O O O Hf O O Hf O O Hf O O O Hf Hf Hf O O Hf O O Hf O O Hf O O O Hf O O O O O O Hf Hf O O O O O O O O O O O Hf Hf O O O O O O Hf Hf O O Hf O O Hf Hf Hf O O O O Hf O Hf Hf Hf O O La La O O La O O La O La O O O O La O La La", "tags": "11011110011110101111101110110111100101000000001100000110011111001001000012212211222112212211122211111112211121121222122111212212221122222111122111111111111111111111", "positions_angstrom": [[0.228, 2.604, 12.645], [1.784, 8.162, 9.61], [0.545, 3.571, 9.045], [9.181, 7.543, 12.381], [10.264, 3.936, 10.415], [8.351, 3.084, 12.059], [4.132, 5.904, 15.647], [4.433, 6.752, 5.458], [5.133, 9.379, 5.954], [8.659, 9.309, 10.55], [4.861, 5.534, 9.725], [6.972, 3.92, 11.809], [10.443, 9.458, 13.878], [8.955, 9.348, 7.095], [1.716, 4.506, 14.877], [5.259, 4.156, 5.514], [9.402, 7.903, 10.818], [9.215, 8.343, 13.832], [4.122, 6.876, 14.307], [4.452, 1.969, 9.746], [5.621, 3.216, 12.325], [8.358, 6.497, 8.349], [3.416, 10.067, 11.434], [8.831, 1.321, 15.372], [1.699, 2.454, 9.458], [4.256, 7.725, 7.896], [8.853, 6.693, 9.88], [7.106, 5.342, 12.536], [6.817, 6.023, 8.272], [2.537, 5.524, 15.924], [7.848, 8.951, 14.389], [2.997, 9.386, 12.827], [5.516, 0.713, 9.662], [9.848, 2.943, 8.071], [9.446, 10.3, 8.309], [2.674, 3.258, 14.361], [4.066, 5.213, 5.892], [3.007, 2.376, 10.454], [5.896, 3.523, 7.925], [5.955, 1.586, 5.999], [10.474, 4.151, 5.782], [6.244, 3.152, 6.379], [1.408, 8.662, 8.132], [2.59, 8.597, 5.891], [10.284, 9.016, 6.17], [8.441, 7.936, 7.669], [7.678, 2.403, 15.729], [9.633, 1.291, 10.532], [6.064, 0.06, 6.613], [7.864, 3.404, 6.192], [1.165, 8.214, 6.599], [2.559, 4.74, 5.445], [1.379, 4.453, 7.948], [7.166, 0.842, 9.807], [2.76, 1.095, 11.51], [1.242, 4.994, 6.396], [0.971, 6.608, 6.428], [2.564, 6.715, 9.569], [9.767, 2.674, 11.382], [8.694, 0.226, 9.744], [4.97, 10.232, 10.875], [6.982, 4.089, 10.168], [9.262, 3.897, 6.857], [3.867, 6.323, 8.685], [2.73, 9.29, 10.198], [5.434, 0.229, 8.113], [4.122, 8.143, 6.298], [0.501, 7.995, 10.573], [6.134, 4.733, 8.986], [9.126, 5.378, 7.498], [7.634, 10.082, 6.456], [3.843, 5.244, 7.491], [4.232, 7.679, 18.8], [5.648, 7.699, 22.739], [5.646, 10.422, 22.545], [3.821, 2.516, 19.182], [9.147, 7.699, 22.737], [7.399, 5.213, 24.5], [7.267, 2.41, 19.187], [9.358, 0.687, 18.476], [9.15, 10.422, 22.546], [0.396, 2.772, 24.55], [9.147, 3.92, 24.127], [8.995, 4.971, 20.43], [4.388, 2.478, 15.393], [3.896, 5.213, 24.5], [9.145, 2.448, 22.737], [5.63, 4.991, 20.434], [3.896, 8.021, 24.552], [7.397, 2.771, 24.555], [9.37, 10.378, 20.275], [2.018, 3.711, 19.049], [7.359, 8.367, 17.044], [9.148, 9.169, 24.129], [0.398, 8.021, 24.552], [0.398, 10.464, 24.502], [3.659, 9.184, 20.149], [2.345, 5.212, 20.369], [1.361, 8.886, 16.65], [0.395, 5.936, 20.709], [3.893, 3.894, 20.721], [0.924, 0.976, 16.164], [0.411, 1.089, 20.941], [0.396, 5.214, 24.5], [2.148, 3.919, 24.126], [7.432, 7.396, 18.809], [1.418, 5.522, 13.631], [7.463, 0.824, 20.725], [7.397, 10.462, 24.502], [5.569, 1.116, 18.943], [7.863, 2.706, 17.325], [9.149, 5.173, 22.542], [7.262, 3.777, 20.726], [2.148, 10.422, 22.545], [5.648, 5.173, 22.544], [5.648, 2.448, 22.739], [2.268, 0.92, 18.73], [5.648, 3.92, 24.127], [7.397, 6.584, 23.026], [8.953, 6.001, 18.661], [3.49, 0.586, 15.117], [2.477, 6.62, 18.847], [2.148, 2.448, 22.737], [3.844, 1.184, 20.894], [3.897, 2.772, 24.553], [3.897, 1.333, 23.028], [2.61, 0.067, 16.901], [7.398, 8.021, 24.554], [2.146, 5.173, 22.544], [2.147, 9.169, 24.128], [5.569, 3.576, 18.881], [3.998, 6.437, 20.874], [0.396, 6.583, 23.026], [5.648, 9.17, 24.129], [0.396, 1.333, 23.027], [2.147, 7.7, 22.735], [3.897, 10.463, 24.503], [0.683, 9.137, 20.034], [7.418, 6.343, 20.861], [2.085, 10.426, 20.473], [5.71, 6.249, 18.869], [7.396, 1.334, 23.028], [3.897, 6.584, 23.026], [5.457, 10.327, 20.414], [0.37, 4.016, 15.594], [6.208, 1.699, 15.482], [1.364, 1.055, 13.787], [1.757, 7.781, 14.378], [6.025, 8.668, 19.567], [4.666, 6.911, 16.76], [9.234, 4.973, 13.796], [3.611, 2.295, 17.123], [3.042, 3.753, 11.235], [4.274, 5.004, 12.531], [7.869, 3.788, 14.954], [0.18, 2.71, 17.718], [4.854, 4.509, 15.26], [4.126, 9.278, 17.407], [9.829, 7.179, 14.818], [9.322, 3.266, 19.491], [5.713, 8.822, 15.616], [8.836, 8.63, 19.471], [9.396, 9.973, 16.377], [0.371, 7.438, 18.529]]}, "structure_after_r2SCAN": {"cell_angstrom": [10.5, 10.5, 30.0], "elements": "O Si Si O O O Si O O O O Si O Si Si O Si Si O O O Si Si O O O O O O O O O Si O O O Si Si O O O Si O O O O Si O Si O Si O O O O Si O O Si Si O O Si Si O O Si O Si O O O Hf O O Hf O O Hf O O O Hf Hf Hf O O Hf O O Hf O O Hf O O O Hf O O O O O O Hf Hf O O O O O O O O O O O Hf Hf O O O O O O Hf Hf O O Hf O O Hf Hf Hf O O O O Hf O Hf Hf Hf O O La La O O La O O La O La O O O O La O La La", "tags": "11011110011110101111101110110111100101000000001100000110011111001001000012212211222112212211122211111112211121121222122111212212221122222111122111111111111111111111", "positions_angstrom": [[0.368, 2.805, 12.525], [1.849, 8.208, 9.597], [0.545, 3.571, 9.045], [9.396, 7.619, 12.364], [10.222, 3.983, 10.368], [8.385, 2.925, 11.98], [4.776, 6.022, 15.506], [4.433, 6.752, 5.458], [5.133, 9.379, 5.954], [8.66, 9.338, 10.548], [4.88, 5.58, 9.71], [7.102, 3.902, 11.906], [10.994, 9.57, 13.698], [8.955, 9.348, 7.095], [2.366, 4.627, 14.734], [5.259, 4.156, 5.514], [9.46, 7.955, 10.783], [9.758, 8.495, 13.746], [4.682, 7.001, 14.169], [4.506, 1.997, 9.701], [5.827, 3.217, 12.68], [8.358, 6.497, 8.349], [3.571, 10.097, 11.373], [9.708, 1.428, 14.972], [1.718, 2.492, 9.493], [4.256, 7.725, 7.896], [8.889, 6.729, 9.87], [7.364, 5.369, 12.447], [6.817, 6.023, 8.272], [3.166, 5.629, 15.818], [8.444, 9.209, 14.291], [3.356, 9.346, 12.746], [5.599, 0.773, 9.625], [9.848, 2.943, 8.071], [9.446, 10.3, 8.309], [3.299, 3.394, 14.186], [4.066, 5.213, 5.892], [3.074, 2.398, 10.434], [5.896, 3.523, 7.925], [5.955, 1.586, 5.999], [10.474, 4.151, 5.782], [6.244, 3.152, 6.379], [1.408, 8.662, 8.132], [2.59, 8.597, 5.891], [10.284, 9.016, 6.17], [8.441, 7.936, 7.669], [8.551, 2.497, 15.428], [9.754, 1.277, 10.496], [6.064, 0.06, 6.613], [7.864, 3.404, 6.192], [1.165, 8.214, 6.599], [2.559, 4.74, 5.445], [1.379, 4.453, 7.948], [7.245, 0.92, 9.732], [2.858, 1.1, 11.471], [1.242, 4.994, 6.396], [0.971, 6.608, 6.428], [2.571, 6.728, 9.566], [9.825, 2.671, 11.335], [8.744, 0.252, 9.74], [5.114, 10.281, 10.829], [6.807, 4.03, 10.257], [9.262, 3.897, 6.857], [3.867, 6.323, 8.685], [2.842, 9.314, 10.154], [5.434, 0.229, 8.113], [4.122, 8.143, 6.298], [0.546, 8.084, 10.519], [6.134, 4.733, 8.986], [9.126, 5.378, 7.498], [7.634, 10.082, 6.456], [3.843, 5.244, 7.491], [5.271, 7.845, 18.598], [6.728, 7.897, 22.482], [6.727, 10.62, 22.289], [4.93, 2.688, 18.827], [10.227, 7.896, 22.481], [8.479, 5.41, 24.244], [8.396, 2.562, 18.938], [10.215, 1.044, 18.39], [10.23, 10.62, 22.289], [1.477, 2.97, 24.294], [10.227, 4.117, 23.87], [10.056, 5.219, 20.176], [5.259, 2.585, 14.872], [4.976, 5.411, 24.244], [10.226, 2.646, 22.481], [6.705, 5.152, 20.157], [4.977, 8.219, 24.296], [8.477, 2.969, 24.299], [10.427, 10.553, 20.086], [3.127, 3.91, 18.768], [8.096, 8.541, 16.831], [10.229, 9.366, 23.872], [1.478, 8.218, 24.295], [1.478, 10.661, 24.246], [4.702, 9.378, 19.918], [3.427, 5.379, 20.122], [2.215, 9.038, 16.462], [1.47, 6.115, 20.477], [4.987, 4.065, 20.42], [1.738, 1.087, 16.1], [1.456, 1.304, 20.672], [1.476, 5.411, 24.244], [3.228, 4.116, 23.87], [8.451, 7.605, 18.547], [2.099, 5.64, 13.472], [8.51, 1.02, 20.537], [8.477, 10.659, 24.246], [6.671, 1.265, 18.673], [8.825, 2.738, 17.009], [10.229, 5.37, 22.286], [8.35, 3.983, 20.47], [3.228, 10.619, 22.289], [6.728, 5.371, 22.288], [6.728, 2.646, 22.483], [3.281, 1.12, 18.494], [6.728, 4.117, 23.871], [8.477, 6.782, 22.77], [10.019, 6.268, 18.42], [4.352, 0.675, 14.8], [3.533, 6.805, 18.662], [3.228, 2.645, 22.481], [4.905, 1.389, 20.619], [4.978, 2.97, 24.296], [4.977, 1.53, 22.772], [3.585, 0.314, 16.621], [8.478, 8.218, 24.298], [3.227, 5.37, 22.287], [3.228, 9.366, 23.871], [6.674, 3.736, 18.606], [5.088, 6.614, 20.624], [1.477, 6.781, 22.769], [6.728, 9.367, 23.872], [1.476, 1.53, 22.771], [3.227, 7.897, 22.479], [4.977, 10.66, 24.247], [1.681, 9.327, 19.919], [8.498, 6.581, 20.604], [3.15, 10.622, 20.223], [6.775, 6.428, 18.585], [8.477, 1.531, 22.772], [4.977, 6.782, 22.77], [6.51, 10.527, 20.173], [1.022, 4.051, 15.372], [7.072, 1.824, 15.192], [1.556, 1.381, 13.824], [2.327, 7.967, 14.333], [7.089, 8.832, 19.424], [5.403, 7.013, 16.586], [9.819, 5.158, 13.512], [4.605, 2.342, 16.768], [3.209, 3.774, 11.192], [4.45, 5.153, 12.402], [8.613, 3.92, 14.703], [1.3, 2.889, 17.593], [5.483, 4.641, 15.103], [5.004, 9.458, 17.199], [10.386, 7.293, 14.666], [10.366, 3.553, 19.19], [6.371, 8.917, 15.31], [9.907, 8.991, 18.86], [9.979, 10.17, 16.416], [1.448, 7.658, 18.312]]}, "run_times": ["melt and quench of 2 cells with the learned potential PET-MAD, 64 runs (164 atoms): 2,375 to 5,383 s each on 4 vCPUs (AMD EPYC, Intel Xeon).", "r²SCAN relaxation, 128 runs (164 atoms): 133 to 978 s each on 16 vCPUs (AMD EPYC, Intel Xeon).", "HSE06 single point, 4 runs (164 atoms): 462 to 799 s each on 16 vCPUs (AMD EPYC, Intel Xeon)."]}